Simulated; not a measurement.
{"series": "XPS lines: Cl, at the dangling bond that H127 leaves in a stack of SiO₂ on Si(110), and in stacks of the same bonding, by the channel's share of Ge", "what_changes": "the channel's share of Ge. The atom with the hole differs too, as each member says", "about": "These values are gathered from the members' own records, and the series may have further members that aren't given here. A pair of members is compared in the methods that have both. The methods disagree on it if two put it in opposite orders, each by more than any stated margin, and it's otherwise too close to tell if one is within that margin. Signs are counted likewise. A percentage is null where the mean size is within the margin. Agreement between methods doesn't show that they're right.", "quantities": [{"quantity": "the added atom's Cl 2p₃/₂ binding energy from the valence edge of the first layer, in eV, with the defect in charge 0", "methods_and_checks": [{"for": ["0%: a dangling bond on Si, backed by three O, with Cl (built at H127), 4.6 Å into the amorphous SiO₂ from interface 2: Cl232, added, with bonds to one Si"], "about": "XPS binding energies by ΔSCF in VASP 6.6.1, with plane waves to 420 eV and PAW potentials, in the screened hybrid HSE06, the meta-GGA r²SCAN and the GGA PBEsol, each self-consistent. A binding energy is the total energy with one core electron taken from one atom, less the ground state's, with the atoms held. The valence electrons relax about the hole. The hole is spherical and has no spin, and the other core electrons are frozen, so there are no multiplets, spin–orbit splittings, satellites or widths. The structures were relaxed beforehand in our DFT code's HSE06. The runs have the one k-point (¼, ¼, ¼). The electron leaves the cell, and the hole's periodic images are removed by this study's own solution of Komsa and Pasquarello's model, with the layers' calculated optical permittivities. That leaves a lone hole at its nearest interface, with the thick layer on each side going on for ever, and with any layer of under 8.5 Å between them as it is. No layer has free carriers. The defect has the lowest form that a search found near its site, from starts that were built by rule or proposed by learned potentials. It's named as it was built, and its bonds show what it became. Only a few of the added and near atoms have a hole. Most near ones were picked for a bond to an added atom or for the largest change of their potential in our DFT code, so they aren't typical. Each charge has the spin that a search for lower electronic states found in our DFT code, and keeps it with the hole. Of the charges that stayed at the defect, those given are up to three that HSE06 has lowest as the Fermi level crosses the gap of Si, with the one at its top, and the neutral one of a bare O vacancy. None under −4 was tried, and those over +4 only for some impurities and added protons. The defect's own images are removed by that model too, with static permittivities, and its cell is lined up with the clean stack at the far atoms. Each binding energy is calculated as a difference from the same line in a gas, and put on an absolute scale by the measured Cl 2p₃/₂ at 207.22 eV in HCl (as given in Jolly, Lawrence Berkeley Laboratory report LBL-2565, 1974, on an old scale that is probably about 0.2 eV low). A shift uses no measured value. The valence edge of Si is its bulk's, at the layer's middle in the clean stack, in each functional's own bands, and a crystal's includes spin–orbit coupling. Its distance from this cell's last filled level is our DFT code's, with r²SCAN's for PBEsol. A measurement from the Fermi level is higher by that level's height over the edge. Against measurements, this study's HSE06 values (r²SCAN's at metals) were off on average by 0.32 eV (28.4%) in 55 shifts of atoms at interfaces or defects (with the right sign in 50 of the 51 of 0.3 eV or more), 0.33 eV (12.1%) in 16 shifts between layers (with the right sign in 16 of the 16 of 0.3 eV or more) and 0.42 eV (42% of a typical shift of 1 eV) in 38 lines counted from another element's or from a metal's Fermi level. Our marks are 25% with nine right signs in ten for each of the first two groups, and 0.5 eV for the third. By those, the first misses. Without GeO₂'s values, whose miss led us to change Ge's PAW file, the first group was 0.29 eV (26.6%) off, and the first misses. 49 more measured values have no calculated one. A measured peak's assignment to a bonding is itself often inferred, and some were measured on another shell, as Ga's and Ge's 3d. As a test of the frozen core, HSE06's shifts between gas molecules were set against all-electron ΔSCF in PySCF: Cl 2p was, on average over 2 shifts, 0.04 eV (4%) too large. Each value is one atom's, in one small model, and atoms of one bonding differ by a few tenths of an eV in a glass. The core is frozen but for the hole."}, {"for": ["25%: a dangling bond on Si, backed by three O, with Cl (built at H127), 4.6 Å into the amorphous SiO₂ from interface 2: Cl232, added, with bonds to one Si"], "about": "XPS binding energies by ΔSCF in VASP 6.6.1, with plane waves to 420 eV and PAW potentials, in the screened hybrid HSE06, the meta-GGA r²SCAN and the GGA PBEsol, each self-consistent. A binding energy is the total energy with one core electron taken from one atom, less the ground state's, with the atoms held. The valence electrons relax about the hole. The hole is spherical and has no spin, and the other core electrons are frozen, so there are no multiplets, spin–orbit splittings, satellites or widths. The structures were relaxed beforehand in our DFT code's HSE06. The runs have the one k-point (¼, ¼, ¼). The electron leaves the cell, and the hole's periodic images are removed by this study's own solution of Komsa and Pasquarello's model, with the layers' calculated optical permittivities. That leaves a lone hole at its nearest interface, with the thick layer on each side going on for ever, and with any layer of under 8.5 Å between them as it is. No layer has free carriers. The defect has the lowest form that a search found near its site, from starts that were built by rule or proposed by learned potentials. It's named as it was built, and its bonds show what it became. Only a few of the added and near atoms have a hole. Most near ones were picked for a bond to an added atom or for the largest change of their potential in our DFT code, so they aren't typical. Each charge has the spin that a search for lower electronic states found in our DFT code, and keeps it with the hole. Of the charges that stayed at the defect, those given are up to three that HSE06 has lowest as the Fermi level crosses the gap of Si₀.₇₅Ge₀.₂₅, with the one at its top, and the neutral one of a bare O vacancy. None under −4 was tried, and those over +4 only for some impurities and added protons. The defect's own images are removed by that model too, with static permittivities, and its cell is lined up with the clean stack at the far atoms. Each binding energy is calculated as a difference from the same line in a gas, and put on an absolute scale by the measured Cl 2p₃/₂ at 207.22 eV in HCl (as given in Jolly, Lawrence Berkeley Laboratory report LBL-2565, 1974, on an old scale that is probably about 0.2 eV low). A shift uses no measured value. The valence edge of Si₀.₇₅Ge₀.₂₅ is its bulk's, at the layer's middle in the clean stack, in each functional's own bands, and a crystal's includes spin–orbit coupling. Its distance from this cell's last filled level is our DFT code's, with r²SCAN's for PBEsol. A measurement from the Fermi level is higher by that level's height over the edge. Against measurements, this study's HSE06 values (r²SCAN's at metals) were off on average by 0.32 eV (28.4%) in 55 shifts of atoms at interfaces or defects (with the right sign in 50 of the 51 of 0.3 eV or more), 0.33 eV (12.1%) in 16 shifts between layers (with the right sign in 16 of the 16 of 0.3 eV or more) and 0.42 eV (42% of a typical shift of 1 eV) in 38 lines counted from another element's or from a metal's Fermi level. Our marks are 25% with nine right signs in ten for each of the first two groups, and 0.5 eV for the third. By those, the first misses. Without GeO₂'s values, whose miss led us to change Ge's PAW file, the first group was 0.29 eV (26.6%) off, and the first misses. 49 more measured values have no calculated one. A measured peak's assignment to a bonding is itself often inferred, and some were measured on another shell, as Ga's and Ge's 3d. As a test of the frozen core, HSE06's shifts between gas molecules were set against all-electron ΔSCF in PySCF: Cl 2p was, on average over 2 shifts, 0.04 eV (4%) too large. Each value is one atom's, in one small model, and atoms of one bonding differ by a few tenths of an eV in a glass. The core is frozen but for the hole."}], "members": [{"member": "0%: a dangling bond on Si, backed by three O, with Cl (built at H127), 4.6 Å into the amorphous SiO₂ from interface 2: Cl232, added, with bonds to one Si", "HSE06": 199.15, "r²SCAN": 199.45, "PBEsol": 199.58}, {"member": "25%: a dangling bond on Si, backed by three O, with Cl (built at H127), 4.6 Å into the amorphous SiO₂ from interface 2: Cl232, added, with bonds to one Si", "HSE06": 199.42, "r²SCAN": 199.71, "PBEsol": 199.82}], "agreement": {"margin": 0.1, "all methods": {"on_each_member's_sign": {"agree": 2, "disagree": 0}, "on_each_pair's_order": {"agree": 1, "disagree": 0}}, "r²SCAN against HSE06": {"on_each_member's_sign": {"agree": 2, "disagree": 0}, "on_each_pair's_order": {"agree": 1, "disagree": 0}, "mean_difference": 0.295, "mean_absolute_difference_as_percent_of_the_mean_size": 0.1, "mean_absolute_difference_in_changes_between_members_as_percent_of_their_mean_size": 3.7}, "PBEsol against HSE06": {"on_each_member's_sign": {"agree": 2, "disagree": 0}, "on_each_pair's_order": {"agree": 1, "disagree": 0}, "mean_difference": 0.415, "mean_absolute_difference_as_percent_of_the_mean_size": 0.2, "mean_absolute_difference_in_changes_between_members_as_percent_of_their_mean_size": 11.1}}}, {"quantity": "the change that the defect makes in an atom's O 1s binding energy, in eV, with the defect in charge 0", "methods_and_checks": [{"for": ["0%: a dangling bond on Si, backed by three O, with Cl (built at H127), 4.6 Å into the amorphous SiO₂ from interface 2: O204, 2.2 Å from the defect's centre, with bonds to two Si"], "about": "XPS binding energies by ΔSCF in VASP 6.6.1, with plane waves to 420 eV and PAW potentials, in the screened hybrid HSE06, the meta-GGA r²SCAN and the GGA PBEsol, each self-consistent. A binding energy is the total energy with one core electron taken from one atom, less the ground state's, with the atoms held. The valence electrons relax about the hole. The hole is spherical and has no spin, and the other core electrons are frozen, so there are no multiplets, spin–orbit splittings, satellites or widths. The structures were relaxed beforehand in our DFT code's HSE06. The runs have the one k-point (¼, ¼, ¼). The electron leaves the cell, and the hole's periodic images are removed by this study's own solution of Komsa and Pasquarello's model, with the layers' calculated optical permittivities. That leaves a lone hole at its nearest interface, with the thick layer on each side going on for ever, and with any layer of under 8.5 Å between them as it is. No layer has free carriers. The defect has the lowest form that a search found near its site, from starts that were built by rule or proposed by learned potentials. It's named as it was built, and its bonds show what it became. Only a few of the added and near atoms have a hole. Most near ones were picked for a bond to an added atom or for the largest change of their potential in our DFT code, so they aren't typical. Each charge has the spin that a search for lower electronic states found in our DFT code, and keeps it with the hole. Of the charges that stayed at the defect, those given are up to three that HSE06 has lowest as the Fermi level crosses the gap of Si, with the one at its top, and the neutral one of a bare O vacancy. None under −4 was tried, and those over +4 only for some impurities and added protons. The defect's own images are removed by that model too, with static permittivities, and its cell is lined up with the clean stack at the far atoms. Each binding energy is calculated as a difference from the same line in a gas, and put on an absolute scale by the measured O 1s at 539.9 eV in H₂O (as given in Huang, J. Chem. Theory Comput., 20, 7990, 2024). A shift uses no measured value. The valence edge of Si is its bulk's, at the layer's middle in the clean stack, in each functional's own bands, and a crystal's includes spin–orbit coupling. Its distance from this cell's last filled level is our DFT code's, with r²SCAN's for PBEsol. A measurement from the Fermi level is higher by that level's height over the edge. Against measurements, this study's HSE06 values (r²SCAN's at metals) were off on average by 0.32 eV (28.4%) in 55 shifts of atoms at interfaces or defects (with the right sign in 50 of the 51 of 0.3 eV or more), 0.33 eV (12.1%) in 16 shifts between layers (with the right sign in 16 of the 16 of 0.3 eV or more) and 0.42 eV (42% of a typical shift of 1 eV) in 38 lines counted from another element's or from a metal's Fermi level. Our marks are 25% with nine right signs in ten for each of the first two groups, and 0.5 eV for the third. By those, the first misses. Without GeO₂'s values, whose miss led us to change Ge's PAW file, the first group was 0.29 eV (26.6%) off, and the first misses. 49 more measured values have no calculated one. A measured peak's assignment to a bonding is itself often inferred, and some were measured on another shell, as Ga's and Ge's 3d. Of the shifts in the first two groups, O's 12 were 0.50 eV (32.1%) off. As a test of the frozen core, HSE06's shifts between gas molecules were set against all-electron ΔSCF in PySCF: O 1s was, on average over 15 shifts, 0.02 eV (1%) off. Each value is one atom's, in one small model, and atoms of one bonding differ by a few tenths of an eV in a glass. The core is frozen but for the hole."}, {"for": ["25%: a dangling bond on Si, backed by three O, with Cl (built at H127), 4.6 Å into the amorphous SiO₂ from interface 2: O204, 2.2 Å from the defect's centre, with bonds to two Si"], "about": "XPS binding energies by ΔSCF in VASP 6.6.1, with plane waves to 420 eV and PAW potentials, in the screened hybrid HSE06, the meta-GGA r²SCAN and the GGA PBEsol, each self-consistent. A binding energy is the total energy with one core electron taken from one atom, less the ground state's, with the atoms held. The valence electrons relax about the hole. The hole is spherical and has no spin, and the other core electrons are frozen, so there are no multiplets, spin–orbit splittings, satellites or widths. The structures were relaxed beforehand in our DFT code's HSE06. The runs have the one k-point (¼, ¼, ¼). The electron leaves the cell, and the hole's periodic images are removed by this study's own solution of Komsa and Pasquarello's model, with the layers' calculated optical permittivities. That leaves a lone hole at its nearest interface, with the thick layer on each side going on for ever, and with any layer of under 8.5 Å between them as it is. No layer has free carriers. The defect has the lowest form that a search found near its site, from starts that were built by rule or proposed by learned potentials. It's named as it was built, and its bonds show what it became. Only a few of the added and near atoms have a hole. Most near ones were picked for a bond to an added atom or for the largest change of their potential in our DFT code, so they aren't typical. Each charge has the spin that a search for lower electronic states found in our DFT code, and keeps it with the hole. Of the charges that stayed at the defect, those given are up to three that HSE06 has lowest as the Fermi level crosses the gap of Si₀.₇₅Ge₀.₂₅, with the one at its top, and the neutral one of a bare O vacancy. None under −4 was tried, and those over +4 only for some impurities and added protons. The defect's own images are removed by that model too, with static permittivities, and its cell is lined up with the clean stack at the far atoms. Each binding energy is calculated as a difference from the same line in a gas, and put on an absolute scale by the measured O 1s at 539.9 eV in H₂O (as given in Huang, J. Chem. Theory Comput., 20, 7990, 2024). A shift uses no measured value. The valence edge of Si₀.₇₅Ge₀.₂₅ is its bulk's, at the layer's middle in the clean stack, in each functional's own bands, and a crystal's includes spin–orbit coupling. Its distance from this cell's last filled level is our DFT code's, with r²SCAN's for PBEsol. A measurement from the Fermi level is higher by that level's height over the edge. Against measurements, this study's HSE06 values (r²SCAN's at metals) were off on average by 0.32 eV (28.4%) in 55 shifts of atoms at interfaces or defects (with the right sign in 50 of the 51 of 0.3 eV or more), 0.33 eV (12.1%) in 16 shifts between layers (with the right sign in 16 of the 16 of 0.3 eV or more) and 0.42 eV (42% of a typical shift of 1 eV) in 38 lines counted from another element's or from a metal's Fermi level. Our marks are 25% with nine right signs in ten for each of the first two groups, and 0.5 eV for the third. By those, the first misses. Without GeO₂'s values, whose miss led us to change Ge's PAW file, the first group was 0.29 eV (26.6%) off, and the first misses. 49 more measured values have no calculated one. A measured peak's assignment to a bonding is itself often inferred, and some were measured on another shell, as Ga's and Ge's 3d. Of the shifts in the first two groups, O's 12 were 0.50 eV (32.1%) off. As a test of the frozen core, HSE06's shifts between gas molecules were set against all-electron ΔSCF in PySCF: O 1s was, on average over 15 shifts, 0.02 eV (1%) off. Each value is one atom's, in one small model, and atoms of one bonding differ by a few tenths of an eV in a glass. The core is frozen but for the hole."}], "members": [{"member": "0%: a dangling bond on Si, backed by three O, with Cl (built at H127), 4.6 Å into the amorphous SiO₂ from interface 2: O204, 2.2 Å from the defect's centre, with bonds to two Si", "HSE06": 0.2, "r²SCAN": 0.19, "PBEsol": 0.18}, {"member": "25%: a dangling bond on Si, backed by three O, with Cl (built at H127), 4.6 Å into the amorphous SiO₂ from interface 2: O204, 2.2 Å from the defect's centre, with bonds to two Si", "HSE06": 0.2, "r²SCAN": 0.19, "PBEsol": 0.18}], "agreement": {"margin": 0.1, "all methods": {"on_each_member's_sign": {"agree": 2, "disagree": 0}, "on_each_pair's_order": {"agree": 0, "disagree": 0, "too_close_to_tell": 1}}, "r²SCAN against HSE06": {"on_each_member's_sign": {"agree": 2, "disagree": 0}, "on_each_pair's_order": {"agree": 0, "disagree": 0, "too_close_to_tell": 1}, "mean_difference": -0.01, "mean_absolute_difference_as_percent_of_the_mean_size": 5.0, "mean_absolute_difference_in_changes_between_members_as_percent_of_their_mean_size": null}, "PBEsol against HSE06": {"on_each_member's_sign": {"agree": 2, "disagree": 0}, "on_each_pair's_order": {"agree": 0, "disagree": 0, "too_close_to_tell": 1}, "mean_difference": -0.02, "mean_absolute_difference_as_percent_of_the_mean_size": 10.0, "mean_absolute_difference_in_changes_between_members_as_percent_of_their_mean_size": null}}}, {"quantity": "the change that the defect makes in an atom's Si 2p binding energy, in eV, with the defect in charge 0", "methods_and_checks": [{"for": ["0%: a dangling bond on Si, backed by three O, with Cl (built at H127), 4.6 Å into the amorphous SiO₂ from interface 2: Si126, bonded to the added Cl, with bonds to three O and one Cl"], "about": "XPS binding energies by ΔSCF in VASP 6.6.1, with plane waves to 420 eV and PAW potentials, in the screened hybrid HSE06, the meta-GGA r²SCAN and the GGA PBEsol, each self-consistent. A binding energy is the total energy with one core electron taken from one atom, less the ground state's, with the atoms held. The valence electrons relax about the hole. The hole is spherical and has no spin, and the other core electrons are frozen, so there are no multiplets, spin–orbit splittings, satellites or widths. The structures were relaxed beforehand in our DFT code's HSE06. The runs have the one k-point (¼, ¼, ¼). The electron leaves the cell, and the hole's periodic images are removed by this study's own solution of Komsa and Pasquarello's model, with the layers' calculated optical permittivities. That leaves a lone hole at its nearest interface, with the thick layer on each side going on for ever, and with any layer of under 8.5 Å between them as it is. No layer has free carriers. The defect has the lowest form that a search found near its site, from starts that were built by rule or proposed by learned potentials. It's named as it was built, and its bonds show what it became. Only a few of the added and near atoms have a hole. Most near ones were picked for a bond to an added atom or for the largest change of their potential in our DFT code, so they aren't typical. Each charge has the spin that a search for lower electronic states found in our DFT code, and keeps it with the hole. Of the charges that stayed at the defect, those given are up to three that HSE06 has lowest as the Fermi level crosses the gap of Si, with the one at its top, and the neutral one of a bare O vacancy. None under −4 was tried, and those over +4 only for some impurities and added protons. The defect's own images are removed by that model too, with static permittivities, and its cell is lined up with the clean stack at the far atoms. Each binding energy is calculated as a difference from the same line in a gas, and put on an absolute scale by the measured Si 2p at 107.3 eV in SiH₄ (as given in Ozaki, arXiv:1607.05544, 2016). A shift uses no measured value. The valence edge of Si is its bulk's, at the layer's middle in the clean stack, in each functional's own bands, and a crystal's includes spin–orbit coupling. Its distance from this cell's last filled level is our DFT code's, with r²SCAN's for PBEsol. A measurement from the Fermi level is higher by that level's height over the edge. Against measurements, this study's HSE06 values (r²SCAN's at metals) were off on average by 0.32 eV (28.4%) in 55 shifts of atoms at interfaces or defects (with the right sign in 50 of the 51 of 0.3 eV or more), 0.33 eV (12.1%) in 16 shifts between layers (with the right sign in 16 of the 16 of 0.3 eV or more) and 0.42 eV (42% of a typical shift of 1 eV) in 38 lines counted from another element's or from a metal's Fermi level. Our marks are 25% with nine right signs in ten for each of the first two groups, and 0.5 eV for the third. By those, the first misses. Without GeO₂'s values, whose miss led us to change Ge's PAW file, the first group was 0.29 eV (26.6%) off, and the first misses. 49 more measured values have no calculated one. A measured peak's assignment to a bonding is itself often inferred, and some were measured on another shell, as Ga's and Ge's 3d. Of the shifts in the first two groups, Si's 36 were 0.20 eV (10.8%) off. As a test of the frozen core, HSE06's shifts between gas molecules were set against all-electron ΔSCF in PySCF: Si 2p was, on average over 5 shifts, 0.26 eV (12%) too large. Each value is one atom's, in one small model, and atoms of one bonding differ by a few tenths of an eV in a glass. The core is frozen but for the hole."}, {"for": ["25%: a dangling bond on Si, backed by three O, with Cl (built at H127), 4.6 Å into the amorphous SiO₂ from interface 2: Si126, bonded to the added Cl, with bonds to three O and one Cl"], "about": "XPS binding energies by ΔSCF in VASP 6.6.1, with plane waves to 420 eV and PAW potentials, in the screened hybrid HSE06, the meta-GGA r²SCAN and the GGA PBEsol, each self-consistent. A binding energy is the total energy with one core electron taken from one atom, less the ground state's, with the atoms held. The valence electrons relax about the hole. The hole is spherical and has no spin, and the other core electrons are frozen, so there are no multiplets, spin–orbit splittings, satellites or widths. The structures were relaxed beforehand in our DFT code's HSE06. The runs have the one k-point (¼, ¼, ¼). The electron leaves the cell, and the hole's periodic images are removed by this study's own solution of Komsa and Pasquarello's model, with the layers' calculated optical permittivities. That leaves a lone hole at its nearest interface, with the thick layer on each side going on for ever, and with any layer of under 8.5 Å between them as it is. No layer has free carriers. The defect has the lowest form that a search found near its site, from starts that were built by rule or proposed by learned potentials. It's named as it was built, and its bonds show what it became. Only a few of the added and near atoms have a hole. Most near ones were picked for a bond to an added atom or for the largest change of their potential in our DFT code, so they aren't typical. Each charge has the spin that a search for lower electronic states found in our DFT code, and keeps it with the hole. Of the charges that stayed at the defect, those given are up to three that HSE06 has lowest as the Fermi level crosses the gap of Si₀.₇₅Ge₀.₂₅, with the one at its top, and the neutral one of a bare O vacancy. None under −4 was tried, and those over +4 only for some impurities and added protons. The defect's own images are removed by that model too, with static permittivities, and its cell is lined up with the clean stack at the far atoms. Each binding energy is calculated as a difference from the same line in a gas, and put on an absolute scale by the measured Si 2p at 107.3 eV in SiH₄ (as given in Ozaki, arXiv:1607.05544, 2016). A shift uses no measured value. The valence edge of Si₀.₇₅Ge₀.₂₅ is its bulk's, at the layer's middle in the clean stack, in each functional's own bands, and a crystal's includes spin–orbit coupling. Its distance from this cell's last filled level is our DFT code's, with r²SCAN's for PBEsol. A measurement from the Fermi level is higher by that level's height over the edge. Against measurements, this study's HSE06 values (r²SCAN's at metals) were off on average by 0.32 eV (28.4%) in 55 shifts of atoms at interfaces or defects (with the right sign in 50 of the 51 of 0.3 eV or more), 0.33 eV (12.1%) in 16 shifts between layers (with the right sign in 16 of the 16 of 0.3 eV or more) and 0.42 eV (42% of a typical shift of 1 eV) in 38 lines counted from another element's or from a metal's Fermi level. Our marks are 25% with nine right signs in ten for each of the first two groups, and 0.5 eV for the third. By those, the first misses. Without GeO₂'s values, whose miss led us to change Ge's PAW file, the first group was 0.29 eV (26.6%) off, and the first misses. 49 more measured values have no calculated one. A measured peak's assignment to a bonding is itself often inferred, and some were measured on another shell, as Ga's and Ge's 3d. Of the shifts in the first two groups, Si's 36 were 0.20 eV (10.8%) off. As a test of the frozen core, HSE06's shifts between gas molecules were set against all-electron ΔSCF in PySCF: Si 2p was, on average over 5 shifts, 0.26 eV (12%) too large. Each value is one atom's, in one small model, and atoms of one bonding differ by a few tenths of an eV in a glass. The core is frozen but for the hole."}], "members": [{"member": "0%: a dangling bond on Si, backed by three O, with Cl (built at H127), 4.6 Å into the amorphous SiO₂ from interface 2: Si126, bonded to the added Cl, with bonds to three O and one Cl", "HSE06": 0.55, "r²SCAN": 0.55, "PBEsol": 0.49}, {"member": "25%: a dangling bond on Si, backed by three O, with Cl (built at H127), 4.6 Å into the amorphous SiO₂ from interface 2: Si126, bonded to the added Cl, with bonds to three O and one Cl", "HSE06": 0.55, "r²SCAN": 0.54, "PBEsol": 0.49}], "agreement": {"margin": 0.1, "all methods": {"on_each_member's_sign": {"agree": 2, "disagree": 0}, "on_each_pair's_order": {"agree": 0, "disagree": 0, "too_close_to_tell": 1}}, "r²SCAN against HSE06": {"on_each_member's_sign": {"agree": 2, "disagree": 0}, "on_each_pair's_order": {"agree": 0, "disagree": 0, "too_close_to_tell": 1}, "mean_difference": -0.005, "mean_absolute_difference_as_percent_of_the_mean_size": 0.9, "mean_absolute_difference_in_changes_between_members_as_percent_of_their_mean_size": null}, "PBEsol against HSE06": {"on_each_member's_sign": {"agree": 2, "disagree": 0}, "on_each_pair's_order": {"agree": 0, "disagree": 0, "too_close_to_tell": 1}, "mean_difference": -0.06, "mean_absolute_difference_as_percent_of_the_mean_size": 10.9, "mean_absolute_difference_in_changes_between_members_as_percent_of_their_mean_size": null}}}]}